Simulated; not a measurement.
{"formula": "Ca2NiTeO6", "space_group": "P2_1/c", "property": "magnetic ground state among collinear orders", "method": {"name": "r²SCAN+U (U = 2.4 eV on Ni)", "program": "dft", "known_error": "On oxides and halides with a U in our tests, it told rightly whether a magnet has a net moment or is an antiferromagnet in 158 of 184, missed measured ordered moments by 0.3 μB on average, and gave an order to 10 of 11 that really have none. Its competing phases and elements may have used one too. Put on one zero, their energies agreed within 0.13 meV per atom in nine of ten, but about one magnetic run in fifty ended in another state."}, "notes": ["The moments are spins alone, and a site's is that within a sphere whose radius is about 0.4 of its atom's shortest bond.", "The values with spin–orbit coupling rest on a further run, with no atom moved and the spins started along c. All the others leave it out.", "In our tests on oxides of divalent Mn or Ni, the gap in r²SCAN with a U was mostly too narrow, by up to 1.8 eV."], "caution": "Some of these results are doubtful; see the notes after them.", "values": {"magnetic_order": "antiferromagnetic", "kind_of_order_is_decided_in_this_method": true, "net_moment_μB_per_formula_unit": 0.0, "site_moments_μB": {"Ni": [1.71, -1.71]}, "with_spin_orbit": {"sizes_of_spin_moments_μB": {"Ni": 1.71}}, "without_it_on_the_same_k_points": {"sizes_of_spin_moments_μB": {"Ni": 1.71}}, "list_of_orders": [{"order": "the ground state's order (spins opposed in all of the Ni–Ni pairs at 5.42 Å, half at 5.46 Å and all at 5.57 Å)", "energy_meV_per_magnetic_atom": -5.3}, {"order": "spins opposed in none of the Ni–Ni pairs at 5.42 Å, all at 5.46 Å and none at 5.57 Å", "energy_meV_per_magnetic_atom": -5.0}, {"order": "spins opposed in none of the Ni–Ni pairs at 5.42 Å, half at 5.46 Å and all at 5.57 Å", "energy_meV_per_magnetic_atom": -4.1}, {"order": "spins opposed in all of the Ni–Ni pairs at 5.42 Å, none at 5.46 Å and none at 5.57 Å", "energy_meV_per_magnetic_atom": -3.2}, {"order": "parallel spins", "energy_meV_per_magnetic_atom": 0}]}, "structure": {"cell": {"a": 5.419, "b": 5.567, "c": 9.386, "beta": 124.83}, "sites": [["Ca", "4e", 0.2349, 0.0532, 0.7483], ["Ni", "2a", 0, 0, 0], ["Te", "2d", 0.5, 0, 0.5], ["O", "4e", 0.1667, 0.1936, 0.4546], ["O", "4e", 0.2595, 0.7154, 0.4491], ["O", "4e", 0.353, 0.0306, 0.2595]], "relaxed_in": "r²SCAN+U (U = 2.4 eV on Ni)", "starting_structure": "a calculated one from the Alexandria database"}, "ground_state": {"method": "r²SCAN+U", "program": "dft", "energy_above_hull_meV_per_atom": 0}, "notes_on_the_results": {"notes": ["By their coarse meshes of k-points, the list's energies can be several meV off.", "Spins are opposed in all of the Ni–Ni pairs at 5.42 Å and in half at 5.46 Å. The spins form alternating (1 1 −1) layers, 3.9 Å apart.", "This is the lowest state found from nine collinear starts. The list's distances and energies, per Ni, are from rougher runs with fewer k-points, on the structure relaxed from parallel spins. With the full k-points, and relaxed only where that promised a gain, this state lies 5.3 meV per Ni below parallel spins. Relaxing this order promised next to no gain, so its structure is the one to which the parallel start relaxed. The list leaves out further states, from −3.0 up."]}}